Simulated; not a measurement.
{"formula": "ZnSb", "space_group": "Pbca", "property": "point defect", "of": {"defect": "Zn vacancy"}, "method": {"name": "r²SCAN supercell at one k-point, searched from several starting structures in PBEsol, corrected for its size, and set against HSE06's band edges", "program": "VASP 6.6.1, with our DFT code for the band edges and the permittivity, and pydefect 0.10.1 for the correction", "known_error": "This sort of defect wasn't checked systematically, but donors' levels deeper than 0.1 eV were 0.4 eV from measured ones on average, and anion vacancies' 0.6 eV; formation energies were 0.5 eV off for Schottky and Frenkel pairs, nearly all in halides, and a like calculation of neutral oxygen vacancies was 0.8 eV off."}, "notes": ["Charges from +2 to −2 were calculated, in a supercell of 48 atoms whose images lie 9.9 Å apart. There, at one mean-value k-point, away from Γ, VASP relaxed eight defect structures with PBEsol, and then, with r²SCAN, the best at each charge that the defect held. A relaxation stops, often at its first step in the second functional, once it is predicted to gain under 4 meV more in the first or 8 meV in the second, and that gain is counted. One that runs out of steps may have up to 50 meV left. The size correction (after Kumagai and Oba) uses a static permittivity of 24 to 30 by axis.", "Two or more of the vacancy's holes can bond the anions around it in many ways, and the search began from few of those. In our tests on cations' vacancies a wider one lowered some states by over 1 eV, and changed the stable charges of 25 of 38, mostly by adding a positive one low in the gap. So at the charges that hold that many holes the energy may be too high, and a stable charge or a level may be missing or wrong."], "caution": "Some of these results are doubtful; see the notes after them.", "structure": {"cell": {"a": 6.218, "b": 7.732, "c": 8.136}, "sites": [["Zn", "8c", 0.0366, 0.1041, 0.1267], ["Sb", "8c", 0.1416, 0.5832, 0.8913]], "relaxed_in": "r²SCAN", "starting_structure": "a measured one from the Crystallography Open Database"}, "values": {"host_band_gap_eV": 0.62, "stable_charges": [0, -1, -2], "further_charges_may_be_stable": true, "transition_levels": [{"charges": "0/-1", "above_valence_band_eV": 0.0, "below_conduction_band_eV": 0.62, "kind": "shallow acceptor"}, {"charges": "-1/-2", "above_valence_band_eV": 0.02, "below_conduction_band_eV": 0.6, "kind": "shallow acceptor"}], "formation_energy_with_fermi_level_at_valence_band_top_eV": {"0": 0.89, "-1": 0.9, "-2": 0.91}, "formation_energy_with_fermi_level_in_mid_gap_eV": 0.29, "growth_for_these_energies": {"favours_the_defect": "most", "chemical_potentials_from_elements_at_0_K_eV": {"Zn": 0.0}, "in_equilibrium_with": ["elemental Zn"]}}, "ground_state": {"method": "r²SCAN", "program": "our DFT code", "energy_above_hull_meV_per_atom": 1, "magnetic_order": "none"}, "notes_on_the_results": {"notes": ["Aligned by the mean electrostatic potential, HSE06's valence-band top lies 0.13 eV below r²SCAN's, and its conduction-band bottom 0.14 eV above r²SCAN's, whose gap is 0.35 eV with the supercell's settings. These values leave out spin–orbit coupling, which narrows the ground state's gap by 0.02 eV. Unless it is said below, a deep level stays put while those edges move, so its depth changes by that edge's shift.", "The level (0/−1) is shallow: no deeper state of its hole was found by a search that began in PBEsol, and a hydrogen-like model with a calculated band mass of 0.21 free-electron masses binds it by under 0.01 eV. The level (−1/−2) is shallow: no deeper state of its hole was found by a search that began in PBEsol, and a hydrogen-like model with a calculated band mass of 0.21 free-electron masses binds it by roughly 0.016 eV.", "At a charge of −2, its nearest Zn (at first 2.66 Å away) moves about 0.35 Å inwards, and its 4 nearest Sb (at first 2.66 to 2.85 Å away) move about 0.05 Å inwards.", "With the Fermi level less than 0.16 eV below the conduction-band bottom its energy is below zero, so it would form until it had pushed the Fermi level back.", "Another form of this crystal is 2 meV per atom lower, so this one may be unstable to a distortion that this supercell can't hold.", "The remaining notes are on the crystal's structure and ground state.", "In r²SCAN, a gap as narrow as this crystal's is often half the real one, or less."]}, "run_times": {"this_property": ["Our DFT code, r²SCAN single point (16 atoms, 24 k-points): 13 s on 4 vCPUs (AMD EPYC).", "Our DFT code, HSE06 single point with band energies (16 atoms, 54 k-points, bands at 8 k-points): 8.9 min on 16 vCPUs (AMD EPYC).", "Our DFT code, r²SCAN single point with band energies (16 atoms, 54 k-points, bands at 4 k-points): 18 s on 4 vCPUs (AMD EPYC).", "Our DFT code, r²SCAN DFPT Γ-point phonons, permittivity and Born charges with their ground state (16 atoms, 96 k-points, 8×8×8 k-mesh for the density and further k-points of its own for the field's response): 6.2 min on 16 vCPUs (AMD EPYC).", "pydefect, finite-size charge corrections, 7 runs: 2 s each on 4 vCPUs (AMD EPYC), summing to 14 s.", "Its runs, timed or not, include those on the perfect crystal, and any on an element, but not those behind its hull of competing phases."]}}